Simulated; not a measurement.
{"subject": "cubic SrTiO₃ with Cl on 1.23% of the O sites (6.2×10²⁰ cm⁻³)", "series": ["Dopants on 1.23% of the O sites of cubic SrTiO₃ (6.2×10²⁰ cm⁻³)", "Cl on O in cubic SrTiO₃"], "host": {"name": "cubic SrTiO₃", "space_group": "Pm-3m", "conventional_vectors_ang": {"a": [3.907, 0.0, 0.0], "b": [0.0, 3.907, 0.0], "c": [0.0, 0.0, 3.907]}, "about": "Its lattice was relaxed beforehand in our DFT code, with r²SCAN. It's kept cubic, as at room temperature, though its octahedra would turn at 0 K.", "conduction_edge_at": "Γ", "valence_edge_at": "R"}, "cell": {"about": "One neutral dopant in a periodic cell with the undoped lattice, so the dopants form an ordered array, all of them substitutional, with no pairs, clusters or compensating defects. It doesn't show whether so much can be dissolved, or how much of it would be active in a real sample. In particular, one neutral dopant can't form a negative DX centre by taking another's electron.", "formula": "Sr27Ti27O80Cl", "nearest_dopants_apart_ang": 11.7, "vectors_ang": [[11.72, 0.0, 0.0], [0.0, 11.72, 0.0], [0.0, 0.0, 11.72]]}, "structure": {"method": "r²SCAN in VASP 6.6.1 (our patched build), on a k-mesh of 3×3×3, through Γ, with our own optimiser. PBEsol first relaxed 6 starts with no symmetry in a cell of 80 atoms: the dopant on its site, with its neighbours moved out or in, with a bond broken in either of two ways, and shaken. r²SCAN then relaxed the lowest few there, each with the symmetry that it nearly had, and the best once more with no symmetry and a bond stretched. The lowest, and up to three others that might be lower at this concentration, were then relaxed in this cell. A form with less symmetry is taken only if it's lower by about 0.03 eV. In r²SCAN, a dopant whose valence differs from the replaced atom's began with a moment, and unless one is given lost it, or was lower without it. A hybrid's own relaxation, which wasn't run, might trap a carrier that this leaves free.", "site": "O site, beside 2 Ti", "point_group": "4/mmm", "keeps_the_site's_symmetry": true, "dopant's_move_ang": 0.0, "bonds_ang": ["Ti 2.255", "Ti 2.255"], "the_replaced_atom's_bonds_ang": ["Ti 1.953", "Ti 1.953"], "atoms_near_the_dopant_ang": ["Cl 0.000 0.000 0.000", "Ti 2.255 0.000 0.000", "Ti -2.255 0.000 0.000", "O 2.091 -1.943 0.000", "O 2.091 0.000 -1.943", "O 2.091 0.000 1.943", "O 2.091 1.943 0.000", "O -2.091 -1.943 0.000", "O -2.091 0.000 -1.943", "O -2.091 0.000 1.943", "O -2.091 1.943 0.000", "Sr 0.000 -2.055 -2.055", "Sr 0.000 -2.055 2.055", "Sr 0.000 2.055 -2.055", "Sr 0.000 2.055 2.055", "O 0.000 0.000 3.792", "O 0.000 0.000 -3.792", "O 0.000 3.792 0.000", "O 0.000 -3.792 0.000", "O 4.015 0.000 0.000", "O -4.015 0.000 0.000"], "notes": ["Some starts went lower by distorting the host throughout the cell, and those forms weren't taken."]}, "lattice_strain": {"method": "r²SCAN in VASP 6.6.1 (our patched build): the doped cell's stress, less the undoped cell's and corrected for the plane waves' cutoff and the forces left on its atoms, over the host's stiffness. This is the strain that would free the cell, to first order, averaged over the dopant's orientations. It includes the free carriers' own effect. The bands below are at the undoped lattice, and the gap's further change is the undoped host's under this strain, in r²SCAN.", "known_error": "Against measured lattices, for 17 dopants in Si, Ge, diamond, GaAs, GaSb and two oxides, the median error in the strain over the dopants' density was 0.25 Å³, or 9%, with every sign right, which passed our check. In those oxides, Nb's in SrTiO₃ was 1% too large, and Sn's in In₂O₃ 37% too small. It has no layered host.", "mean_linear_strain_percent": 0.329, "linear_strain_over_the_dopants'_density_ang3": 5.3, "gap's_further_change_eV": -0.022}, "bands": {"method": "Each method is a self-consistent run in VASP 6.6.1 (our patched build) on the structure above, with a Gaussian smearing of 0.08 eV and no spin–orbit coupling. Our own script unfolds its orbitals by projecting them on the host's Bloch states. A doped cell's band edge is where most of the weight of the host's edge state has gone, so the dopant's own states may lie in the gap beyond it. Where the dopant splits degenerate states, an edge or valley is the mean of those that fold onto one k-point of the cell. Changes are from the same cell with no dopant, and an edge's own shift is against the mean potential at the cores of the host's atoms beyond the dopant's neighbours. A share on an atom is that of the weight within all the atoms' spheres. Carriers count as free where over half of their orbital (or 35%, if that gives a whole number of them) lies on the host's few states nearest the edge, or nearly all on its nearest dozen, and the edge itself holds some. Two filled orbitals that share one such state evenly count as one. The plane waves reach 430 eV, with the PAW files Cl_GW, O_GW, Sr_sv and Ti_sv. The undoped host's Fermi surface for that many carriers comes from fine k-meshes of its primitive cell, in the same method, at 0 K, and gives the rigid bands' values. The unfolded band's shift and slope at 4 pairs of k-points then give the values with the dopant, and those with the same carriers in a uniform background in its place. Those points lie away from the array's Bragg planes, on HSE06's surface for the nearest of 0.5, 1, 2 or 3 carriers in the cell. An ordered array also slows an orbital just by mixing in the host's states that it folds nearby, as a random alloy wouldn't. So the slope is divided by that which the same mixture of up to 14 of the nearest would have in the rigid bands. The Fermi level and the edges keep the array's repulsion between those states, except among nearly level ones, whose mean is taken. The optical mass is ne²/ε₀ωp², with ωp unscreened, so a measured plasma edge lies lower by about √ε∞. It has no enhancement by phonons. None of these functionals has the carriers' dynamical screening, which narrows a real doped crystal's gap, and only the hybrid has part of their exchange. The array folds host states near the conduction edge onto each other, and the dopant's self-consistent potential mixes them. The scattering potential is the root-mean-square matrix element between those that first become nearly level, about 0.04 eV from the edge and 0.54 Å⁻¹ apart, times the cell's volume. Where a second band is nearly level at the same wavevector, the mean includes the element with it too, which may be zero by symmetry. In the Born approximation the rate of scattering between them goes as its square. It isn't a mobility, and says nothing of scattering between other states. It's left out where the dopant mixes them strongly with further levels.", "known_error": "The masses missed our check against measured plasma energies: for 10 pairs of host and dopant, HSE06's median error was 32%, and the meta-GGAs' 19 to 34%. In HSE06, Mo in In₂O₃ got no mass, and counts as a miss. P in Ge was within 1%, Sn in In₂O₃ about 10% too light, C in GaAs 45% too heavy, and Nb in SrTiO₃ 65% too light. Two labs' masses for Al in ZnO themselves differ by a factor of 1.8. The rise of the absorption edge, or of the Fermi level over the valence edge, missed our check: for 10 donors in oxides and GaN, HSE06's was always above the measured one, by a median of 0.24 eV, or 82%, and the meta-GGAs' by 0.23 to 0.29 eV. It had the right order in 39 of the 41 pairs of one lab's samples that differ by over 0.05 eV. The gap's narrowing by carriers missed our check: for Si in β-Ga₂O₃ and Zn in GaAs, HSE06 gave only about 12% of that inferred from measurements, and the meta-GGAs about 5%. In our tests on F in ZnO and Al in Si, a cutoff of 620 eV with finer grids moved the meta-GGAs' change of gap, Fermi level and mass by at most 1%. For Al in 54 atoms of Si, a finer k-mesh moved HSE06's by 3%, 1% and under 1%. The array's shape matters. For 147 dopants in two shapes of cell, scaled to one concentration, r²SCAN's change of gap differed by a median of 0.012 eV (28% of it), and for one in ten by over 0.04 eV, or more than its own size. Between two shapes of cell, for 120 donors and acceptors in r²SCAN, the dopant's effect on the Fermi level differed by a median of 0.006 eV (2% of its depth), and for one in ten by over 0.04 eV (9%). Its effect on the mass differed by under 4% of the mass for nine in ten.", "r²SCAN, a meta-GGA": {"k_mesh": "4×4×4, shifted off Γ", "spin": "It was run without spin.", "outcome": "Each dopant gives 1 free electron to the host's conduction band, or 6.2×10²⁰ cm⁻³.", "undoped_gap_eV": 2.279, "gap_change_eV": 0.062, "conduction_edge": {"shift_eV": 0.028, "weight_kept_percent": 97, "on_the_dopant_percent": 0.2}, "valence_edge": {"shift_eV": -0.035, "weight_kept_percent": 97, "on_the_dopant_percent": 0.4, "split_between": [{"shift_eV": -0.052, "weight_percent": 64}, {"shift_eV": -0.001, "weight_percent": 33}]}, "free_electrons": {"with_the_dopant": {"fermi_level_above_the_conduction_edge_eV": 0.116, "fermi_level_above_the_valence_edge_eV": 2.458, "optical_mass_in_electron_masses": 0.717, "unscreened_plasma_energy_eV": 1.09}, "undoped_in_a_uniform_background": {"gap_change_eV": 0.052, "fermi_level_above_the_conduction_edge_eV": 0.112, "optical_mass_in_electron_masses": 0.714, "unscreened_plasma_energy_eV": 1.1}, "undoped_with_rigid_bands": {"fermi_level_above_the_conduction_edge_eV": 0.112, "optical_mass_in_electron_masses": 0.711, "unscreened_plasma_energy_eV": 1.1, "states_at_the_fermi_level_per_eV_cm3": 9.3e+21}, "rigid_bands'_change_with_spin_orbit_coupling": {"fermi_level's_depth_eV": 0.009, "optical_mass_percent": 2}}, "band_at_the_fermi_surface": {"slope_over_the_undoped_band's": 0.99, "at_each_pair_of_k_points": [0.99, 1.01, 1.01, 0.96], "with_only_the_seven_nearest_put_down_to_the_array": 0.99, "with_the_array's_own_slowing": 0.99, "weight_kept_percent": 96, "on_the_dopant_percent": 0.1, "on_the_replaced_atom_when_undoped_percent": 0.0}, "scattering_potential_for_electrons_eV_ang3": 12.0}, "TASK, a meta-GGA made for band gaps": {"k_mesh": "4×4×4, shifted off Γ", "spin": "It was run without spin.", "outcome": "Each dopant gives 1 free electron to the host's conduction band, or 6.2×10²⁰ cm⁻³.", "undoped_gap_eV": 2.708, "gap_change_eV": 0.067, "conduction_edge": {"shift_eV": 0.032, "weight_kept_percent": 96, "on_the_dopant_percent": 0.2}, "valence_edge": {"shift_eV": -0.034, "weight_kept_percent": 97, "on_the_dopant_percent": 0.4, "split_between": [{"shift_eV": -0.052, "weight_percent": 64}, {"shift_eV": 0.001, "weight_percent": 33}]}, "free_electrons": {"with_the_dopant": {"fermi_level_above_the_conduction_edge_eV": 0.109, "fermi_level_above_the_valence_edge_eV": 2.884, "optical_mass_in_electron_masses": 0.742, "unscreened_plasma_energy_eV": 1.07}, "undoped_in_a_uniform_background": {"gap_change_eV": 0.059, "fermi_level_above_the_conduction_edge_eV": 0.103, "optical_mass_in_electron_masses": 0.742, "unscreened_plasma_energy_eV": 1.07}, "undoped_with_rigid_bands": {"fermi_level_above_the_conduction_edge_eV": 0.102, "optical_mass_in_electron_masses": 0.744, "unscreened_plasma_energy_eV": 1.07, "states_at_the_fermi_level_per_eV_cm3": 1e+22}}, "band_at_the_fermi_surface": {"slope_over_the_undoped_band's": 1.0, "at_each_pair_of_k_points": [0.99, 1.05, 1.05, 0.93], "with_only_the_seven_nearest_put_down_to_the_array": 1.0, "with_the_array's_own_slowing": 1.0, "weight_kept_percent": 96, "on_the_dopant_percent": 0.1, "on_the_replaced_atom_when_undoped_percent": 0.0}, "scattering_potential_for_electrons_eV_ang3": 15.0}, "LAK, a meta-GGA made for gaps and bonding": {"k_mesh": "4×4×4, shifted off Γ", "spin": "It was run without spin.", "outcome": "Each dopant gives 1 free electron to the host's conduction band, or 6.2×10²⁰ cm⁻³.", "undoped_gap_eV": 2.488, "gap_change_eV": 0.064, "conduction_edge": {"shift_eV": 0.029, "weight_kept_percent": 97, "on_the_dopant_percent": 0.2}, "valence_edge": {"shift_eV": -0.035, "weight_kept_percent": 97, "on_the_dopant_percent": 0.3, "split_between": [{"shift_eV": -0.053, "weight_percent": 64}, {"shift_eV": -0.001, "weight_percent": 33}]}, "free_electrons": {"with_the_dopant": {"fermi_level_above_the_conduction_edge_eV": 0.113, "fermi_level_above_the_valence_edge_eV": 2.664, "optical_mass_in_electron_masses": 0.75, "unscreened_plasma_energy_eV": 1.07}, "undoped_in_a_uniform_background": {"gap_change_eV": 0.053, "fermi_level_above_the_conduction_edge_eV": 0.109, "optical_mass_in_electron_masses": 0.747, "unscreened_plasma_energy_eV": 1.07}, "undoped_with_rigid_bands": {"fermi_level_above_the_conduction_edge_eV": 0.108, "optical_mass_in_electron_masses": 0.745, "unscreened_plasma_energy_eV": 1.07, "states_at_the_fermi_level_per_eV_cm3": 9.5e+21}}, "band_at_the_fermi_surface": {"slope_over_the_undoped_band's": 0.99, "at_each_pair_of_k_points": [1.0, 1.01, 1.01, 0.96], "with_only_the_seven_nearest_put_down_to_the_array": 0.99, "with_the_array's_own_slowing": 0.99, "weight_kept_percent": 96, "on_the_dopant_percent": 0.1, "on_the_replaced_atom_when_undoped_percent": 0.0}, "scattering_potential_for_electrons_eV_ang3": 12.0}, "no_result": {"HSE06": "It wasn't run in this cell."}, "agreement": "The methods agree on the number of free carriers. At the undoped lattice the gap widens in r²SCAN, TASK and LAK. Against the rigid bands', the optical mass changes by no more than 8% in r²SCAN, TASK and LAK."}, "run_times": ["PBEsol relaxation of a doped cell in VASP, 6 runs (80 atoms): 706 to 2,116 s each on 8 vCPUs (Intel Xeon).", "r²SCAN relaxation of a doped cell in VASP, 3 runs (80 to 135 atoms): 1,062 to 4,383 s each on 32 vCPUs (AMD EPYC, Intel Xeon).", "r²SCAN bands of the doped cell in VASP (135 atoms): 2,543 s on 32 vCPUs (AMD EPYC).", "r²SCAN stress of the doped cell in VASP (135 atoms): 1,840 s on 32 vCPUs (AMD EPYC).", "r²SCAN stress of the undoped cell in VASP (135 atoms): 1,156 s on 32 vCPUs (AMD EPYC).", "r²SCAN bands of the undoped cell in VASP (135 atoms): 1,382 s on 32 vCPUs (AMD EPYC).", "r²SCAN bands of the undoped cell with carriers in a uniform background in VASP (135 atoms): 2,423 s on 32 vCPUs (Intel Xeon).", "TASK bands of the doped cell in VASP (135 atoms): 2,283 s on 32 vCPUs (AMD EPYC).", "TASK bands of the undoped cell in VASP (135 atoms): 2,376 s on 32 vCPUs (AMD EPYC).", "TASK bands of the undoped cell with carriers in a uniform background in VASP (135 atoms): 2,158 s on 32 vCPUs (AMD EPYC).", "LAK bands of the doped cell in VASP (135 atoms): 1,263 s on 32 vCPUs (AMD EPYC).", "LAK bands of the undoped cell in VASP (135 atoms): 1,164 s on 32 vCPUs (AMD EPYC).", "LAK bands of the undoped cell with carriers in a uniform background in VASP (135 atoms): 1,517 s on 32 vCPUs (AMD EPYC)."]}